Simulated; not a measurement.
{"formula": "Zr4GeC2Sb", "space_group": "P-6m2", "property": "Bader charges", "method": {"name": "r²SCAN, with Bader's analysis of the density", "program": "our DFT code", "known_error": "In our tests on over 100 crystals, our DFT code's and VASP's mean charges of an element differed by 0.01 e in the median, and by about 0.3 e at most, in perchlorates, where our DFT code's match a calculation with all the electrons."}, "notes": ["Sites are numbered by element in the order of the structure's list, and are given only where an element's atoms differ by 0.05 e or more.", "A Bader charge is not an oxidation state: in a salt it's usually smaller, and in an alloy it also counts how the atoms share the space.", "Our own script averages the atoms' charges, and gives any maximum of the density on a bond between two like atoms of a non-metal or metalloid to those atoms.", "Electrons between the atoms, as in an electride, count as an atom's unless the density has a maximum there.", "The values leave out spin–orbit coupling."], "values": {"mean_charges_e": {"Zr": 1.66, "Ge": -1.2, "C": -2.19, "Sb": -1.07}, "charges_of_unlike_sites_e": {"Zr1": 1.63, "Zr2": 1.69}, "mean_basin_volumes_Å3": {"Zr": 13.7, "Ge": 25.0, "C": 15.1, "Sb": 28.1}}, "structure": {"cell": {"a": 3.395, "c": 13.836}, "sites": [["Zr", "2g", 0, 0, 0.3344], ["Zr", "2h", "1/3", "2/3", 0.1534], ["Ge", "1a", 0, 0, 0], ["C", "2i", "2/3", "1/3", 0.2439], ["Sb", "1d", "1/3", "2/3", 0.5]], "relaxed_in": "r²SCAN", "starting_structure": "a calculated one from the Open Quantum Materials Database"}, "ground_state": {"method": "r²SCAN", "program": "our DFT code", "energy_above_hull_meV_per_atom": 41, "magnetic_order": "none"}, "run_times": {"this_property": ["Our DFT code, r²SCAN single point with Bader charges (8 atoms, 900 k-points): 23 s on 4 vCPUs (AMD EPYC)."]}}